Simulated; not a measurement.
{"formula": "GdInBr6", "space_group": "C2", "property": "refractive index and optical absorption", "method": {"name": "r²SCAN+rVV10 by independent particles, moved to HSE06's gap, without excitons, local fields, phonons or spin–orbit coupling", "program": "dft", "known_error": "We have no test on magnets, and in our tests on 54 other crystals with direct gaps over 1.2 eV, it missed the refractive index measured below the gap by 3% on average."}, "notes": ["In a magnet one shift for all transitions is crude, and those within an ion's own shell, which colour many such crystals, are missing. Local fields would lower the index and the absorption most for light polarised perpendicular to its layers. In our tests on four layered semiconductors, that index less the one within the layers was 0.2 to 0.6 too high, so a large birefringence may be half the real one, and a small one many times too small or of the wrong sign. r²SCAN+rVV10 misplaces the f levels of Gd, so the transitions from or to them are unreliable.", "Spin–orbit coupling, which is left out, may change the gap and this spectrum.", "The onsets share the error of HSE06's gap. In our tests on 31 oxides and halides of Zn, Cd, Ga, In, Ge, Sn or Sb, HSE06's gap was nearly always narrower than the measured one, by 0.55 eV on average.", "The remaining notes are on the crystal's structure and ground state.", "The gap of a halide in r²SCAN+rVV10 is typically 25 to 35% too narrow, by our tests.", "r²SCAN+rVV10 can choose the wrong magnetic order, or give one to a crystal that really has none."], "caution": "The crystal's structure or ground state is in some doubt; see the notes after the results.", "structure": {"cell": {"a": 6.927, "b": 11.995, "c": 6.739, "beta": 109.8}, "sites": [["Gd", "2a", 0, 0, 0], ["In", "2a", 0, 0.3323, 0], ["Br", "4c", 0.2347, 0.1733, 0.2526], ["Br", "4c", 0.2358, 0.3341, 0.7551], ["Br", "4c", 0.257, 0.9896, 0.7513]], "relaxed_in": "r²SCAN+rVV10", "starting_structure": "a calculated one from the Open Quantum Materials Database"}, "values": {"refractive_index_at_long_wavelengths": 1.95, "electronic_permittivity": 3.79, "refractive_index_at_589_nm": 2.01, "refractive_index_at_589_nm_by_polarisation": {"nearly perpendicular to the ab plane": 1.98, "at 4° from a": 2.02, "along b": 2.02}, "birefringence_at_long_wavelengths": 0.032, "birefringence_at_589_nm": 0.04, "abbe_number": 21, "onset_of_direct_absorption_at_1_per_μm_eV": 3.86, "onset_above_band_gap_eV": 0.16, "onset_of_direct_absorption_at_10_per_μm_eV": 4.11, "direct_absorption_at_589_nm_per_μm": 0, "efficiency_of_an_ideal_solar_cell_0.5_μm_thick_by_direct_absorption_percent": 0.2}, "ground_state": {"method": "r²SCAN+rVV10", "program": "dft", "energy_above_hull_meV_per_atom": 28, "magnetic_order": "ferromagnetic", "kind_of_order_is_decided_in_this_method": false}, "notes_on_the_results": {"notes": ["Every transition is moved up by 0.68 eV, which makes the least direct gap 3.71 eV, as in HSE06. That is also its band gap, to within 0.02 eV.", "The transition across r²SCAN+rVV10's least direct gap, at Γ, is weak: its Kane energy 2|p|²/m is 0.52 eV, as a mean over polarisations. The first transition at that point whose mean Kane energy is 1 eV or more lies 0.15 eV higher.", "Some polarisation reaches 1 per μm at 3.79 eV, and at 3.89 eV all of them do, a spread of 0.09 eV. The first polarisation lies nearly perpendicular to the ab plane and the last along a, 89° apart.", "Up to 11 eV, the mean ε₂, smoothed by 0.1 eV, has peaks of 2.2 at 4.6 eV, 5.3 at 6.7 eV and 6.6 at 8.5 eV.", "The remaining notes are on the crystal's structure and ground state.", "The magnetic order is undecided, since the lowest states are too close to rank with confidence."]}, "run_times": {"this_property": ["HSE06 single point with band energies (8 atoms, 3×3×3 k-mesh, bands at 7 k-points, spin-polarised): 44 s on 16 vCPUs (AMD EPYC).", "r²SCAN+rVV10 single point with independent-particle optics (8 atoms, 192 k-points, 98 bands, k·p interpolation between the k-points, spin-polarised): 60 s on 16 vCPUs (Intel Xeon).", "r²SCAN+rVV10 single point with independent-particle optics (8 atoms, 192 k-points, 1 k-point for the optics, 32 empty bands, spin-polarised): 43 s on 16 vCPUs (AMD EPYC).", "Together these used 39 vCPU-minutes."]}}